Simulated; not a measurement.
{"formula": "KHgRu2O8", "space_group": "P-1", "property": "relaxed structure and formation energy", "method": {"name": "r²SCAN", "program": "dft", "known_error": "On oxides and halides in our tests, it missed measured formation enthalpies by 0.07 eV per atom and volumes by 1% on average. Its competing phases and elements may have used any of our builds. Put on one zero, their energies agreed within 0.13 meV per atom in nine of ten, but about one magnetic run in fifty ended in another state."}, "notes": ["The values with spin–orbit coupling rest on a further run, with no atom moved and the spins started along c. All the others leave it out.", "The hull is built from a list of measured and predicted phases of these elements, in the same method. Most of those were relaxed by a learned potential and then loosely by DFT, which in a few left the potential's cell as it was.", "In our tests the cohesive energies of 22 transition metals missed by 0.4 eV per atom on average, and a compound carries its elements' errors in proportion.", "A label such as O1 counts that element's sites, in the structure's order.", "The formation energy is relative to bcc K, solid Hg, hcp Ru and O₂ molecules.", "Our list of phases has no other structure of this formula, so none was compared.", "Its gap is called direct or indirect in the zone of the magnetic cell, which is twice as large as the crystal's primitive cell and folds its bands.", "The magnetic orders were compared without spin–orbit coupling, which is strong on Ru, and can change which is lowest.", "r²SCAN can choose the wrong magnetic order, or give one to a crystal that really has none."], "caution": "Some of these results are doubtful; see the notes after them.", "structure": {"cell": {"a": 5.78, "b": 5.972, "c": 6.701, "alpha": 66.39, "beta": 82.69, "gamma": 62.31}, "sites": [["K", "1a", 0, 0, 0], ["Hg", "1f", 0.5, 0, 0.5], ["Ru", "2i", 0.1852, 0.5602, 0.7036], ["O", "2i", 0.1327, 0.3116, 0.2164], ["O", "2i", 0.1483, 0.6973, 0.4205], ["O", "2i", 0.3576, 0.2086, 0.7777], ["O", "2i", 0.3587, 0.7043, 0.7622]], "relaxed_in": "r²SCAN", "before_relaxation": {"source": "a calculated one from the Alexandria database", "space_group": "C2/m", "cell": {"a": 10.975, "b": 5.997, "c": 6.826, "beta": 111.79}, "sites": [["K", "2a", 0, 0, 0], ["Hg", "2d", 0, 0.5, 0.5], ["Ru", "4i", 0.2141, 0, 0.6935], ["O", "4i", 0.1509, 0, 0.4157], ["O", "4i", 0.3854, 0, 0.773], ["O", "8j", 0.1483, 0.2408, 0.7652]]}}, "values": {"formation_energy_eV_per_atom": -0.919, "energy_above_hull_meV_per_atom": 90, "cohesive_energy_eV_per_atom": 3.97, "band_gap_eV": 0.14, "gap_is_direct": false, "least_direct_gap_eV": 0.16, "density_g_per_cm3": 5.06, "volume_Å3_per_atom": 15.6, "magnetic_order": "antiferromagnetic", "kind_of_order_is_decided_in_this_method": true, "net_moment_μB_per_formula_unit": 0.0, "formation_energy_with_spin_orbit_eV_per_atom": -0.916, "band_gap_with_spin_orbit_eV": 0.14, "dimensions_of_bonding": 3, "is_polar": false, "nearest_neighbours_Å": {"Ru–O": 1.73, "Hg–O": 2.32, "K–O": 2.65}, "neighbours": {"K": "8 O at 2.65 to 3.15 Å [2 more O at 3.49 Å]", "Hg": "6 O (2 at 2.32, 2 at 2.47 and 2 at 2.49 Å) [HgO₆ octahedron, angles 75 to 105°]", "Ru": "4 O (1 at 1.73, 2 at 1.74 and 1 at 1.75 Å) [RuO₄ tetrahedron, angles 104 to 117°]", "O1, O3 and O4": "1 Ru at 1.73 to 1.75 Å, 1 Hg at 2.32 to 2.49 Å (Ru–O–Hg 119 to 124°) and 1 K at 2.82 to 3.15 Å", "O2": "1 Ru at 1.74 Å and 1 K at 2.65 Å"}, "shortest_distances_of_other_pairs_Å": {"Hg–Ru": 3.61, "K–Ru": 3.61}, "lowest_mixture_of_other_formulas": [{"formula": "KRuO4", "space_group": "I4_1/a", "share_of_atoms": 0.5, "formation_energy_eV_per_atom": -1.226, "structure_is_from": "the Materials Project"}, {"formula": "Hg2Ru2O7", "space_group": "Fd-3m", "share_of_atoms": 0.458, "formation_energy_eV_per_atom": -0.861}, {"formula": "O2", "space_group": "C2/m", "share_of_atoms": 0.042, "formation_energy_eV_per_atom": -0.028, "structure_is_from": "the Materials Project"}], "energy_above_that_mixture_meV_per_atom": 90}, "notes_on_the_results": {"notes": ["DFT reaches this structure both by itself and after a learned potential has taken the relaxation's first steps. No distortion of lower symmetry was looked for, except any that an order of spins or orbitals brings, so the crystal may be unstable against one.", "The crystal's relaxation began in space group C2/m with 12 atoms in the primitive cell, and didn't keep that symmetry.", "Through its 6 O, Hg shares corners with 6 Ru. Through its 4 O, Ru shares corners with 3 Hg. That count leaves out K.", "Spin–orbit coupling changes the gap by at most a third, and on average narrows the direct gaps by under a third of the least one, so the bands are taken not to be inverted by it.", "Without a U, the gap in r²SCAN of a compound with moments on an open d shell can be several times too narrow."]}, "run_times": {"relaxation_and_ground_state": ["The learned potential PET-MAD, first guess at the structure, which DFT may not use (12 atoms): 12 s on 4 vCPUs (Intel Xeon).", "r²SCAN single point, 3 runs (12 atoms): from 17 s (144 k-points, light settings) to 25 s (48 k-points, spin-polarised) on 4 vCPUs (Intel Xeon), summing to 66 s.", "r²SCAN single point, 20 runs (spin-polarised): from 7 s (12 atoms, 144 k-points, light settings) to 3.0 min (24 atoms, 280 k-points) on 16 vCPUs (Intel Xeon), summing to 13 min.", "r²SCAN relaxation, 7 runs (spin-polarised): from 10 s (12 atoms, 72 k-points, 7 steps) to 3.1 min (24 atoms, 120 k-points, 10 steps) on 16 vCPUs, summing to 7.1 min.", "r²SCAN single point with band energies, 3 runs (24 atoms, spin-polarised): from 23 s (36 k-points, bands at 15 k-points) to 1.8 min (120 k-points, bands at 226 k-points) on 16 vCPUs (Intel Xeon), summing to 3.4 min.", "r²SCAN+SOC single point with band energies, 2 runs (24 atoms, 36 k-points): 72 s (bands at 15 k-points) and 1.7 min (with a search for the band edges over many further k-points) on 16 vCPUs (Intel Xeon).", "Together these used 7.1 vCPU-hours."]}}